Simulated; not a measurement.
{"formula": "La9In5S21", "space_group": "R3", "property": "effective masses", "method": {"name": "r²SCAN without spin–orbit coupling or phonons, as the bare bands' conductivity masses, averaged over each edge's carriers at 300 K", "program": "The DFT code and BoltzTraP2 26.3.1", "known_error": "In our tests against HSE06 with spin–orbit coupling, r²SCAN's mean masses were 8% off for the electrons of 12 semiconductors and 13% off for the holes of nine, which were mostly too light."}, "notes": ["A carrier's mass is the harmonic mean over directions.", "The distance to the next band is the least at one k-point, among the states within 0.1 eV of the edge.", "The calculated cell is nearly 3 copies of a smaller one. That folds the bands, so the next band can be the same one, brought from another wavevector.", "The remaining notes are on the crystal's structure and ground state.", "The gap in r²SCAN is typically 20 to 30% too narrow, by our tests."], "structure": {"cell": {"a": 17.764, "c": 19.069}, "sites": [["La", "9b", 0.0226, 0.196, 0], ["La", "9b", 0.0272, 0.204, 0.3236], ["La", "9b", 0.0314, 0.2035, 0.6584], ["La", "9b", 0.1567, 0.6934, 0.4877], ["La", "9b", 0.1586, 0.6938, 0.8301], ["La", "9b", 0.162, 0.695, 0.1645], ["In", "3a", 0, 0, 0.2174], ["In", "3a", 0, 0, 0.4061], ["In", "3a", 0, 0, 0.714], ["In", "3a", 0, 0, 0.9025], ["In", "9b", -0.0062, 0.6637, 0.3518], ["In", "9b", 0.0007, 0.33, 0.8518], ["S", "9b", 0.0015, 0.3357, 0.392], ["S", "9b", -0.0005, 0.6662, 0.8921], ["S", "9b", 0.0146, 0.1317, 0.4689], ["S", "9b", 0.0141, 0.1236, 0.8034], ["S", "9b", 0.0159, 0.1337, 0.1511], ["S", "9b", 0.0122, 0.5472, 0.4067], ["S", "9b", 0.0206, 0.5505, 0.7444], ["S", "9b", 0.0247, 0.5592, 0.0734], ["S", "9b", 0.1237, 0.109, 0.3071], ["S", "9b", 0.1297, 0.1184, 0.9664], ["S", "9b", 0.1353, 0.1173, 0.6483], ["S", "9b", 0.1311, 0.3455, 0.9108], ["S", "9b", 0.1365, 0.3544, 0.5729], ["S", "9b", 0.1324, 0.3567, 0.2409]], "relaxed_in": "r²SCAN", "starting_structure": "a calculated one from the Materials Project"}, "values": {"electron_mass_mₑ": 2.7, "electron_masses_by_direction_mₑ": {"in the ab plane": 12, "along c": 1.1}, "electron_density_of_states_mass_mₑ": 3.6, "effective_density_of_conduction_states_at_300_K_per_cm3": 1.7e+20, "distance_to_the_next_conduction_band_eV": 0.03, "hole_mass_mₑ": 1.1, "hole_masses_by_direction_mₑ": {"in the ab plane": 2.6, "along c": 0.52}, "hole_density_of_states_mass_mₑ": 1.4, "effective_density_of_valence_states_at_300_K_per_cm3": 4.1e+19, "distance_to_the_next_valence_band_eV": 0.02}, "ground_state": {"method": "r²SCAN", "program": "dft", "energy_above_hull_meV_per_atom": 4, "magnetic_order": "none"}, "run_times": {"this_property": ["r²SCAN single point with band energies, 7 runs (70 atoms, 2×2×2 k-mesh): from 30 s (bands at 1 k-point) to 82 min (bands at 320 k-points) on 16 vCPUs, summing to 2.7 h.", "BoltzTraP2, band interpolation and Boltzmann transport (70 atoms, 15 bands, 374 irreducible k-points): 8 s on 4 vCPUs (AMD EPYC).", "Together these used 43 vCPU-hours."]}}